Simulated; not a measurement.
{"formula": "Th2Ni2Te", "space_group": "C2/m", "property": "relaxed structure and formation energy", "method": {"name": "r²SCAN", "program": "our DFT code", "known_error": "On compounds other than oxides and halides in our tests, it missed measured formation enthalpies by 0.06 eV per atom and volumes by 1.6% on average. Its competing phases and elements may have used any of our builds. Put on one zero, their energies agreed within 0.13 meV per atom in nine of ten, but about one magnetic run in fifty ended in another state."}, "notes": ["A learned potential took the relaxation's first steps, and DFT finished it. No distortion of lower symmetry was looked for, except any that an order of spins or orbitals brings, so the crystal may be unstable against one.", "The values with spin–orbit coupling rest on a further run, with no atom moved. All the others leave it out. In our tests on ThN and ThTe, the coupling raised the formation energy by 0.01 eV per atom in our DFT code, but by 0.06 and 0.03 in VASP.", "The hull is built from a list of measured and predicted phases of these elements, in the same method. Most of those were relaxed by a learned potential and then loosely by DFT, which in a few left the potential's cell as it was.", "In our tests the cohesive energies of 22 transition metals missed by 0.4 eV per atom on average, and a compound carries its elements' errors in proportion.", "In our tests the cohesive energies of Th to Cm missed by up to 1 eV per atom.", "The states at the Fermi level are averaged over about 0.1 eV.", "The formation energy is relative to fcc Th, ferromagnetic fcc Ni and trigonal Te.", "Our list of phases has no other structure of this formula, so none was compared.", "Thorium has no stable isotope, so this crystal is radioactive."], "values": {"formation_energy_eV_per_atom": -0.805, "energy_above_hull_meV_per_atom": 0, "cohesive_energy_eV_per_atom": 5.5, "band_gap_eV": 0.0, "states_at_fermi_level_per_eV_per_atom": 0.33, "unenhanced_sommerfeld_coefficient_mJ_per_K2_per_mol_of_atoms": 0.77, "density_g_per_cm3": 9.63, "volume_Å3_per_atom": 24.46, "magnetic_order": "none", "formation_energy_with_spin_orbit_eV_per_atom": -0.809, "band_gap_with_spin_orbit_eV": 0.0, "states_at_fermi_level_with_spin_orbit_per_eV_per_atom": 0.3, "dimensions_of_bonding": 3, "is_polar": false, "nearest_neighbours_Å": {"Ni–Ni": 2.34, "Th–Ni": 2.73, "Th–Te": 3.3}, "neighbours": {"Th": "6 Ni at 2.73 to 3.38 Å, 3 Te (1 at 3.30 and 2 at 3.36 Å) and 1 Th at 3.52 Å", "Ni": "3 Ni (1 at 2.34 and 2 at 2.48 Å) and 6 Th at 2.73 to 3.38 Å", "Te": "6 Th (2 at 3.30 and 4 at 3.36 Å) [TeTh₆ octahedron, angles 74 to 106°]"}, "lowest_mixture_of_other_formulas": [{"formula": "NiTh3Te2", "space_group": "C2/m", "share_of_atoms": 0.6, "formation_energy_eV_per_atom": -1.007, "structure_is_from": "Alexandria"}, {"formula": "Th2Ni7", "space_group": "R-3m", "share_of_atoms": 0.3, "formation_energy_eV_per_atom": -0.376, "structure_is_from": "the Materials Project"}, {"formula": "ThNi2", "space_group": "I4/mmm", "share_of_atoms": 0.1, "formation_energy_eV_per_atom": -0.403, "structure_is_by_analogy": true}], "energy_above_that_mixture_meV_per_atom": -48}, "structure": {"cell": {"a": 7.508, "b": 4.055, "c": 8.285, "beta": 104.11}, "sites": [["Th", "4i", 0.3934, 0, 0.2855], ["Ni", "4i", 0.1584, 0, 0.5104], ["Te", "2a", 0, 0, 0]], "relaxed_in": "r²SCAN", "before_relaxation": {"source": "a guess, made by putting other elements into another crystal's structure, and relaxing or resizing it with learned potentials", "space_group": "C2/m", "cell": {"a": 7.394, "b": 4.037, "c": 8.366, "beta": 104.61}, "sites": [["Th", "4i", 0.4049, 0, 0.2832], ["Ni", "4i", 0.1619, 0, 0.503], ["Te", "2a", 0, 0, 0]]}}, "notes_on_the_results": {"notes": ["Through its 3 Te, Th shares edges with 3 Th, and corners with 9 Th (Th–Te–Th 74 to 180°). That count leaves out Ni.", "The ThNi₂ in the mixture lies 36 meV per atom below a measured form, which is in space group P6/mmm (COD 1538951).", "The relaxed crystal is itself among the listed phases, one built by analogy with a form of Th₂Ni₂Se.", "No lower state came from starting with parallel or opposed spins."]}, "run_times": {"relaxation_and_ground_state": ["The learned potential PET-OMat, first guess at the structure, which DFT may not use (5 atoms): 10 s on 4 vCPUs (Intel Xeon).", "Our DFT code, r²SCAN single point, 10 runs (5 atoms): from 9 s (320 k-points, light settings) to 43 s (288 k-points, spin-polarised, light settings) on 4 vCPUs (Intel Xeon), summing to 3.3 min.", "Our DFT code, r²SCAN single point, 4 runs (10 atoms, spin-polarised, light settings): from 21 s (160 k-points) to 24 s (144 k-points) on 16 vCPUs (Intel Xeon), summing to 91 s.", "Our DFT code, r²SCAN relaxation (5 atoms, 384 k-points, 9 steps): 27 s on 16 vCPUs (Intel Xeon).", "Our DFT code, r²SCAN single point with band energies (5 atoms, 384 k-points, bands at 501 k-points): 8 s on 16 vCPUs (Intel Xeon).", "Our DFT code, r²SCAN single point with density of states (5 atoms, 147 k-points, 1,176-point k-mesh for the density of states): 22 s on 4 vCPUs (Intel Xeon).", "Our DFT code, r²SCAN+SOC single point with density of states (5 atoms, 147 k-points, 1,176-point k-mesh for the density of states): 22 s on 16 vCPUs (Intel Xeon).", "Together these used 55 vCPU-minutes."]}}